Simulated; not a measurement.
{"formula": "Y2CrTiO6", "space_group": "P2_1/c", "property": "a calculation that gave no result", "of": {"calculation": "magnetocrystalline anisotropy", "settings": {"functional": "r2SCAN", "self-consistent": false}}, "method": {"name": "magnetocrystalline anisotropy, for the crystal as relaxed in r²SCAN+U (U = 1 eV on Cr and 1.4 eV on Ti)", "program": "dft"}, "notes": ["The remaining notes are on the crystal's structure and ground state.", "In our tests on oxides, the gap in r²SCAN with a U missed measured ones by 0.5 eV on average, and was about as often too wide as too narrow.", "r²SCAN+U can choose the wrong magnetic order, or give one to a crystal that really has none."], "caution": "The crystal's structure or ground state is in some doubt; see the notes after the results.", "structure": {"cell": {"a": 5.281, "b": 5.66, "c": 9.269, "beta": 125.48}, "sites": [["Y", "4e", 0.2284, 0.0712, 0.7504], ["Cr", "2a", 0, 0, 0], ["Ti", "2d", 0.5, 0, 0.5], ["O", "4e", 0.1292, 0.1996, 0.4439], ["O", "4e", 0.248, 0.6893, 0.4433], ["O", "4e", 0.365, 0.0411, 0.2502]], "relaxed_in": "r²SCAN+U (U = 1 eV on Cr and 1.4 eV on Ti)", "starting_structure": "a calculated one from the Open Quantum Materials Database"}, "ground_state": {"method": "r²SCAN+U", "program": "dft", "energy_above_hull_meV_per_atom": 24, "magnetic_order": "antiferromagnetic"}, "notes_on_the_results": {"notes": ["The anisotropy is not settled, since the spins' response to spin–orbit coupling comes out unstable. An unstable response may be the method's fault, or the calculated collinear order may be no minimum.", "The remaining notes are on the crystal's structure and ground state.", "The lowest calculated mixture of competing phases rests on the fitted energy of Cr, with which that metal's compounds are usually off by 0.1 eV for each of its atoms, and seldom by over 0.3. Alloys and other metal-rich compounds of Cr are left out in r²SCAN+U, and one of them might lower the mixture."]}, "run_times": {"this_calculation": ["r²SCAN single point with force-theorem magnetic anisotropy, stopped by an error, 3 runs (20 atoms, 54 k-points, spin-polarised): 39 s to 1.7 min each on 16 vCPUs (AMD EPYC), summing to 3.1 min."]}}